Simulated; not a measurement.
{"reaction": "BiCl2(NCO) → BiCl2 + NCO", "what": "Loss of NCO from dichloro(isocyanato)bismuth as a radical, in the gas", "ligands": {"NCO": "isocyanato"}, "about": "Each species is calculated as one uncharged molecule in vacuum, in its lowest form found, whatever its form in a real solid, liquid or vapour. Molecules are chosen to fill series, and some have never been made.", "series": ["Loss of NCO from MCl2(NCO) as a radical, in the gas", "Loss of X from BiCl2X as a radical, in the gas", "Loss of NCO from Bi(NCO)Z2 as a radical, in the gas"], "method": {"program": "The DFT code, in Gaussian basis sets, with all electrons and scalar relativity (X2C).", "structures": "Shapes, conformers and spins were searched with the learned potential OrbMol-v2. The lowest few of each spin were then relaxed in PBE0-D3(BJ), which also gave the harmonic vibrations. That used x2c-TZVPPall on C and H, and the energies' basis on other atoms.", "energies": "Single points on those structures, each with a search for lower electronic states, in x2c-TZVPPall (quadruple zeta from K on) with added diffuse functions, and with no counterpoise correction. Open shells are unrestricted, and so is a singlet where that lowers it. Each species has the spin that is lowest in ωB97M-V, which is the main method. ωB97M(2) is a double hybrid.", "CCSD(T)": "On restricted Hartree–Fock orbitals, in x2c-TZVPPall, plus MP2's change on going to x2c-QZVPPall with added diffuse functions. Hf to Hg instead have cc-pwCVTZ-PP and cc-pwCVQZ-PP, with core potentials. The valence is correlated, with any shells just under it, and the rest is frozen. It isn't extrapolated to a complete basis.", "thermal_terms": "An ideal gas at 1 bar, of rigid rotors with PBE0-D3(BJ)'s unscaled harmonic vibrations. The entropy of modes under about 100 cm⁻¹ is damped by Grimme's formula. Only one conformer counts, so entropies and free energies of floppy molecules are rough. All the methods share these terms, and the spin–orbit shift.", "charges_and_bond_orders": "Intrinsic charges and spin populations come from the DFT code's own form of intrinsic atomic orbitals, and bond orders are Wiberg–Mayer indices in similar orbitals.", "spin_orbit_coupling": "Its shift is that of self-consistent two-component PBE0, in a triple-zeta basis with spin–orbit core potentials on heavy atoms. A light degenerate radical has its first-order lowering instead, and a free F, Cl or Br atom has its hydride's shift plus that lowering (an atom's from the DFT code's built-in PBE atom)."}, "check_against_measurements": "This reaction counts as unchecked, as the check had too few cases like it. On 36 measured main-group bond enthalpies (nearly all to H, halogens or alkyls, and none of them to Ga or In), ωB97M-V is off by a mean of 10 kJ/mol (3.1%), and passes the marks that were set beforehand.", "check_of_the_search": "Of 139 random reactions that were searched again, with 2.5 times the effort and other random starts, 0 of 263 species and 2 of 32 saddles came out over 4 kJ/mol lower. The largest fall in a barrier was 41 kJ/mol (13%). The reaction enthalpies moved by a mean of 0.1 kJ/mol (0.04%). That leaves out 1 whose repeat hadn't ended.", "products_less_reactants": {"enthalpy_at_298_K_kJ_per_mol": {"ωB97M-V": 279.6, "PBE0-D3(BJ)": 284.3, "r²SCAN-D4": 279.8, "ωB97M(2)": 291.7, "CCSD(T)": 285.0}, "agreement": "The 5 values agree on its sign. They span 12 kJ/mol, or 4% of ωB97M-V's.", "its_parts_kJ_per_mol": {"ωB97M-V electronic energy": 310.0, "spin–orbit shift": -22.9, "PBE0-D3(BJ) zero-point energy": -8.2, "heating to 298 K": 0.8}, "PBE0-D3(BJ)_entropy_at_298_K_J_per_mol_K": 157, "ωB97M-V_Gibbs_energy_at_1_bar_kJ_per_mol": {"298 K": 233, "500 K": 199, "700 K": 166}, "D3(BJ)_dispersion's_part_of_PBE0's_value_kJ_per_mol": 9.4}, "the_broken_bond_in_PBE0-D3(BJ)": {"ligand": "NCO", "distances_Å": {"Bi–N": 2.116}, "bond_order": 0.73, "relaxed_force_constant_N_per_m": 225, "ligand's_intrinsic_charge_e": -0.45, "ligand's_Bader_charge_e": -0.58, "electronic_energy_to_part_the_unrelaxed_fragments_kJ_per_mol": 315, "their_relaxation_afterwards_kJ_per_mol": {"the rest": 0, "the ligand": -1}}, "ceilings_on_the_rate": {"method": "A rough ceiling, as no path was searched: the equilibrium constant, times the rate at which the two products would rejoin if every collision of hard spheres 5 Å across did so, and at most kT/h. A barrier to rejoining, a change of spin or the need to line up makes the real rate lower, perhaps by powers of ten. It's the forward rate alone, in the high-pressure limit, so a small molecule at a reactor's pressure can be far slower, and a surface far faster. The rates aren't checked against measurements, and an error of 10 kJ/mol changes one 8-fold at 300 °C. The methods share their entropies, whose error can be tenfold too, and isn't in the spread.", "200 °C": {"log10_of_the_rate_per_s": {"ωB97M-V": -12.7, "PBE0-D3(BJ)": -13.2, "r²SCAN-D4": -12.7, "ωB97M(2)": -14.0, "CCSD(T)": -13.3}, "spread_across_methods_in_powers_of_ten": 1.3, "in_ωB97M-V": {"set_by": "the products' parting", "ΔH_kJ_per_mol": 278, "log10_of_the_prefactor_of_exp(−ΔH/RT)_per_s": 18.0}}, "300 °C": {"log10_of_the_rate_per_s": {"ωB97M-V": -7.3, "PBE0-D3(BJ)": -7.7, "r²SCAN-D4": -7.3, "ωB97M(2)": -8.4, "CCSD(T)": -7.8}, "spread_across_methods_in_powers_of_ten": 1.1, "in_ωB97M-V": {"set_by": "the products' parting", "ΔH_kJ_per_mol": 277, "log10_of_the_prefactor_of_exp(−ΔH/RT)_per_s": 18.0}}, "400 °C": {"log10_of_the_rate_per_s": {"ωB97M-V": -3.5, "PBE0-D3(BJ)": -3.9, "r²SCAN-D4": -3.5, "ωB97M(2)": -4.4, "CCSD(T)": -3.9}, "spread_across_methods_in_powers_of_ten": 0.9, "in_ωB97M-V": {"set_by": "the products' parting", "ΔH_kJ_per_mol": 276, "log10_of_the_prefactor_of_exp(−ΔH/RT)_per_s": 17.9}}}, "species": [{"species": "BiCl2(NCO)", "name": "dichloro(isocyanato)bismuth", "formula": "CBiCl2NO", "spin": "singlet", "starts_relaxed": {"by the learned potential": 24, "by DFT, until clearly higher": 3}, "in_PBE0-D3(BJ)": {"bonds_to_the_centre": [{"ligand": "Cl", "count": 2, "distances_Å": {"Bi–Cl": 2.428}, "bond_order": 0.85, "relaxed_force_constant_N_per_m": 198, "ligand's_intrinsic_charge_e": -0.39}, {"ligand": "NCO", "count": 1, "distances_Å": {"Bi–N": 2.116}, "bond_order": 0.73, "relaxed_force_constant_N_per_m": 225, "ligand's_intrinsic_charge_e": -0.45}], "angles_degrees": {"Cl–Bi–Cl": [97], "Cl–Bi–N": [97, 98]}, "centre's_charge_e": {"intrinsic": 1.24, "Bader": 1.64}, "dipole_moment_D": 4.57, "highest_filled_level_eV": -8.77, "orbital_gap_eV": 6.53, "zero_point_energy_kJ_per_mol": 39.6, "entropy_at_298_K_J_per_mol_K": 393, "strongest_harmonic_infrared_bands_[cm⁻¹,km/mol]": [[327, 71], [340, 41], [428, 58], [1397, 44], [2312, 1329]], "atoms_Å": "Bi 0.000 0.000 0.000; Cl 1.026 -1.131 1.887; Cl 1.062 2.160 0.317; O -2.276 1.466 3.031; C -2.029 0.977 2.007; N -1.846 0.463 0.925"}}, {"species": "BiCl2", "name": "bismuth dichloride", "formula": "BiCl2", "spin": "doublet", "⟨S²⟩_in_ωB97M-V": 0.753, "starts_relaxed": {"by the learned potential": 8, "by DFT, until clearly higher": 3}, "in_PBE0-D3(BJ)": {"bonds_to_the_centre": [{"ligand": "Cl", "count": 2, "distances_Å": {"Bi–Cl": 2.427}, "bond_order": 0.91, "relaxed_force_constant_N_per_m": 201, "ligand's_intrinsic_charge_e": -0.38}], "angles_degrees": {"Cl–Bi–Cl": [99]}, "centre's_charge_e": {"intrinsic": 0.76, "Bader": 1.06}, "centre's_intrinsic_spin_population": 0.92, "dipole_moment_D": 3.56, "highest_filled_level_eV": -6.25, "orbital_gap_eV": 2.89, "zero_point_energy_kJ_per_mol": 4.7, "entropy_at_298_K_J_per_mol_K": 319, "strongest_harmonic_infrared_bands_[cm⁻¹,km/mol]": [[106, 2], [327, 71], [347, 27]], "atoms_Å": "Bi 0.000 0.000 0.000; Cl 1.203 -1.969 0.754; Cl -2.207 -0.580 0.827"}}, {"species": "NCO", "name": "the neutral radical of the isocyanato ligand", "formula": "CNO", "smiles": "[N]=C=O", "spin": "doublet", "⟨S²⟩_in_ωB97M-V": 0.764}], "run_times": ["search over shapes, conformers and spins, with the learned potential OrbMol-v2, 3 runs (3 to 6 atoms): 9 to 34 s each on 4 vCPUs (AMD EPYC).", "PBE0-D3(BJ) relaxations and vibrations, in the DFT code, 3 runs (3 to 6 atoms): 67 to 571 s each on 4 vCPUs (AMD EPYC, Intel Xeon).", "single points in four functionals, with PBE0's charges and bond orders, in the DFT code, 3 runs (3 to 6 atoms): 20 to 97 s each on 4 vCPUs (AMD EPYC).", "PBE0 single points without and with spin–orbit coupling, in the DFT code, 3 runs (3 to 6 atoms): 14 to 20 s each on 4 vCPUs (AMD EPYC).", "CCSD(T) in a triple-zeta basis, and MP2 in a quadruple-zeta one, in the DFT code (6 atoms): 34 s on 16 vCPUs (Intel Xeon).", "CCSD(T) in a triple-zeta basis, and MP2 in a quadruple-zeta one, in the DFT code (3 atoms): 29 s on 8 vCPUs (AMD EPYC).", "CCSD(T) in a triple-zeta basis, and MP2 in a quadruple-zeta one, in the DFT code (3 atoms): 20 s on 4 vCPUs (AMD EPYC).", "PBE0-D3(BJ) single points of the two unrelaxed fragments, in the DFT code (3 atoms): 12 s on 4 vCPUs (AMD EPYC)."]}